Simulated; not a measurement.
{"formula": "Ag2CO3", "space_group": "P2_1/m", "property": "point defect", "of": {"defect": "interstitial Ag"}, "method": {"name": "r²SCAN supercell at one k-point, searched from several starting structures in PBEsol, relaxed in VASP, given its energies by single points in our DFT code, corrected for its size, and set against HSE06's band edges", "program": "VASP 6.6.1 for the supercells' structures, with our DFT code for their energies, our DFT code for the band edges and the permittivity, and pydefect 0.10.1 for the correction", "known_error": "This sort of defect wasn't checked systematically, but donors' levels deeper than 0.1 eV were 0.4 eV from measured ones on average, and anion vacancies' 0.6 eV; formation energies were 0.5 eV off for Schottky and Frenkel pairs, nearly all in halides, and a like calculation of neutral oxygen vacancies was 0.8 eV off. All those tests but the oxygen vacancies' had VASP's energies for the supercells, and not our DFT code's. The cells weren't relaxed again in our DFT code, which would usually change the energies only slightly."}, "notes": ["Charges from +3 to −1 were calculated, in a supercell of 72 atoms whose images lie 9.8 Å apart. There, at one mean-value k-point, away from Γ, VASP relaxed ten defect structures with PBEsol, and then, with r²SCAN, the best at each charge that the defect held. A relaxation stops, often at its first step in the second functional, once it is predicted to gain under 4 meV more in the first or 8 meV in the second, and that gain is counted. One that runs out of steps may have up to 50 meV left. The size correction (after Kumagai and Oba) uses a static permittivity taken as 8.9 to 16.7 by axis. In our DFT code's perturbation theory with r²SCAN a polar vibration is too near zero in frequency to fix the permittivity, and that vibration is taken as real and very soft.", "Where Ag has a partly filled d or f shell, its levels are less sure, since r²SCAN misplaces such a shell.", "Only its likeliest places were calculated, so a lower one may have been missed. Only the nearest neighbours are listed, so longer bonds may be left out.", "The remaining notes are on the crystal's structure and ground state.", "r²SCAN puts Cu's and Ag's filled d levels too high, so such a compound's gap is typically 0.8 to 1.5 eV too narrow, and can close."], "caution": "Some of these results are doubtful; see the notes after them.", "structure": {"cell": {"a": 3.182, "b": 9.643, "c": 4.901, "beta": 93.57}, "sites": [["Ag", "4f", 0.2359, 0.0716, 0.2007], ["C", "2e", 0.7958, 0.25, 0.715], ["O", "2e", 0.9721, 0.25, 0.9607], ["O", "4f", 0.2915, 0.6348, 0.4066]], "relaxed_in": "r²SCAN", "starting_structure": "a measured one from the Crystallography Open Database"}, "values": {"host_band_gap_eV": 1.88, "stable_charges": [1, -1], "further_charges_may_be_stable": true, "transition_levels": [{"charges": "+1/-1", "above_valence_band_eV": 1.44, "below_conduction_band_eV": 0.44}], "formation_energy_with_fermi_level_at_valence_band_top_eV": {"+1": 0.8, "-1": 3.68}, "formation_energy_with_fermi_level_in_mid_gap_eV": 1.74, "growth_for_these_energies": {"chemical_potentials_from_elements_at_0_K_eV": {"Ag": 0.0}, "in_equilibrium_with": ["elemental Ag", "solid CO₂ from the Materials Project"]}}, "ground_state": {"method": "r²SCAN", "program": "our DFT code", "energy_above_hull_meV_per_atom": 0, "magnetic_order": "none"}, "notes_on_the_results": {"notes": ["Aligned by the mean electrostatic potential, HSE06's valence-band top lies 0.78 eV below r²SCAN's, and its conduction-band bottom 0.30 eV above r²SCAN's, whose gap is 0.80 eV with the supercell's settings. Unless it is said below, a deep level stays put while those edges move, so its depth changes by that edge's shift.", "The formation energies and levels are from single points in our DFT code with r²SCAN, at the same k-point, on the structures that VASP relaxed: the perfect cell's and the defect's at charges of +1, 0 and −1. The elements' energies are our DFT code's too, as the chemical potentials are. The structures, the spins, the orbitals that decide which states count and the trapped electron's binding are VASP's. So are r²SCAN's own gap and band edges above.", "The level (+1/−1) is where those two charges cross, but the charge 0 may be stable between them, since the search for a trapped electron found only one that has at most a quarter of its orbital on any one atom, and whose depth this method can't give. The charge of −1 may not be stable at all, since the state at a charge of 0 may lie lower.", "At a charge of +1, it has 2 O at 2.11 Å, and one Ag atom has moved 0.9 Å away from it. At a charge of −1, it has 3 O at 2.35 to 2.79 Å, 2 C at 2.55 to 2.70 Å and 4 Ag at 2.64 to 2.78 Å, and 2 O atoms have moved 0.9 to 1.1 Å away from it.", "By these energies the crystal can't form from O₂ at 1000 K and 1 bar (−1.10 eV for O), so the growth that needs the least of that gas is taken, whether or not it is the best.", "These further numbers aren't settled. A state at a charge of 0 isn't counted, since a carrier might trap itself more deeply. If it is counted, then by r²SCAN's own states, at +1, 0 and −1, the metastable (+1/0) lies 0.02 eV below the conduction-band bottom. At a charge of 0 the search for a trapped electron found one that is bound by 0.20 eV, but only 16% of it lies on its leading atom. The distortion that traps the electron costs 0.86 eV, so that its light would peak at 0.81 eV."]}, "run_times": {"this_property": ["Our DFT code, r²SCAN single point (12 atoms, 56 k-points): 8 s on 4 vCPUs (Intel Xeon 6975P-C).", "Our DFT code, HSE06 single point with band energies (12 atoms, 108 k-points, bands at 5 k-points): 65 s on 16 vCPUs (AMD EPYC).", "Our DFT code, r²SCAN single point with band energies (12 atoms, 135 k-points, bands at 4 k-points): 7 s on 4 vCPUs (Intel Xeon).", "Our DFT code, r²SCAN DFPT Γ-point phonons, permittivity and Born charges with their ground state (12 atoms, 96 k-points, further k-points of its own for the field's response): 5.8 min on 4 vCPUs (Intel Xeon Platinum 8375C).", "Our DFT code, r²SCAN DFPT Γ-point phonons with their ground state (12 atoms, 432 k-points): 5 s on one H100 GPU.", "pydefect, finite-size charge corrections, 13 runs: 2 to 3 s each on 4 vCPUs (AMD EPYC), summing to 33 s.", "Our DFT code, r²SCAN single point, 4 runs (1 k-point): from 21 s (72 atoms) to 42 s (73 atoms, spin-polarised) on 4 vCPUs (Intel Xeon), summing to 1.8 min.", "Its runs, timed or not, include those on the perfect crystal, and any on an element, but not those behind its hull of competing phases."]}}